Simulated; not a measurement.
{"formula": "Ba2CrF6", "space_group": "Cmce", "property": "refractive index and optical absorption", "method": {"name": "r²SCAN+U by independent particles, moved to HSE06's gap, without excitons, local fields, phonons or spin–orbit coupling", "program": "dft", "known_error": "We have no test on magnets, and in our tests on 54 other crystals with direct gaps over 1.2 eV, it missed the refractive index measured below the gap by 3% on average."}, "notes": ["In a magnet one shift for all transitions is crude, and those within an ion's own shell, which colour many such crystals, are missing.", "The onsets share the error of HSE06's gap. In our tests on 44 magnetic insulators of 3d metals, HSE06 missed the measured gap, mostly an edge of absorption, by 0.7 eV on average, and was usually too wide.", "Coordinates of k are in the reciprocal axes of the conventional cell.", "The remaining notes are on the crystal's structure and ground state.", "In our tests on five chlorides and bromides, the gap in r²SCAN with a U was up to 1.5 eV too narrow. We have tested no fluoride, whose gap may be several eV too narrow.", "r²SCAN+U can choose the wrong magnetic order, or give one to a crystal that really has none."], "caution": "Some of these results are doubtful; see the notes after them.", "structure": {"cell": {"a": 15.96, "b": 5.914, "c": 5.993}, "sites": [["Ba", "8d", 0.3468, 0, 0], ["Cr", "4a", 0, 0, 0], ["F", "8d", 0.1224, 0, 0], ["F", "8e", 0.25, 0.2481, 0.25], ["F", "8f", 0, 0.301, 0.1485]], "relaxed_in": "r²SCAN+U (U = 1 eV on Cr)", "starting_structure": "a calculated one from the Materials Project"}, "values": {"refractive_index_at_long_wavelengths": 1.58, "electronic_permittivity": 2.49, "refractive_index_at_589_nm": 1.59, "refractive_index_at_589_nm_by_polarisation": {"along a": 1.58, "along b": 1.6, "along c": 1.61}, "birefringence_at_long_wavelengths": 0.02, "birefringence_at_589_nm": 0.03, "abbe_number": 49, "onset_of_direct_absorption_at_1_per_μm_eV": 4.18, "onset_above_band_gap_eV": 0.08, "onset_of_direct_absorption_at_10_per_μm_eV": 4.23, "direct_absorption_at_589_nm_per_μm": 0, "efficiency_of_an_ideal_solar_cell_0.5_μm_thick_by_direct_absorption_percent": 0.0}, "ground_state": {"method": "r²SCAN+U", "program": "dft", "energy_above_hull_meV_per_atom": 34, "magnetic_order": "ferromagnetic", "kind_of_order_is_decided_in_this_method": false}, "notes_on_the_results": {"notes": ["Every transition is moved up by 1.63 eV, which makes the least direct gap 4.18 eV, as in HSE06. The band gap in HSE06 is 4.10 eV, and without a phonon or the flip of a spin nothing is absorbed between the two.", "The transition across r²SCAN+U's least direct gap, at a point near k = (1, 0, 0.25), is weak: its Kane energy 2|p|²/m is 0.23 eV, as a mean over polarisations (0.00 along a, 0.00 along b and 0.69 along c). No transition at that point up to 3.0 eV higher has a mean Kane energy of 1 eV. But absorption is strong just above that gap, so the transition across the least direct gap doesn't describe the edge.", "Some polarisation reaches 1 per μm at 4.18 eV, but from 4.78 to 5.24 eV none does, and only at 6.59 eV do they all. By axis, it is first reached at 6.59 eV along a, 4.18 eV along b and 4.18 eV along c. In between, the strongest absorption falls back to 0.01 per μm, at 4.84 eV.", "Up to 11 eV, the mean ε₂, smoothed by 0.1 eV, has peaks of 0.89 at 4.4 eV and 0.23 at 6.1 eV.", "A weaker band lies below the main absorption, and the onset at 1 per μm may be either's.", "The remaining notes are on the crystal's structure and ground state.", "The crystal's relaxation moved far from the starting structure.", "The lowest calculated mixture of competing phases rests on the fitted energy of Cr, with which that metal's compounds are usually off by 0.1 eV for each of its atoms, and seldom by over 0.3. Alloys and other metal-rich compounds of Cr are left out in r²SCAN+U, and one of them might lower the mixture.", "The magnetic order is undecided, since the lowest states are too close to rank with confidence."]}, "run_times": {"this_property": ["HSE06 single point with band energies (18 atoms, 36 k-points, bands at 6 k-points, spin-polarised): 48 s on 16 vCPUs (AMD EPYC).", "r²SCAN+U single point with independent-particle optics (18 atoms, 160 k-points, 80-point k-mesh for the optics, 169 bands, k·p interpolation between the k-points, spin-polarised): 56 s on 16 vCPUs (AMD EPYC).", "r²SCAN+U single point with independent-particle optics (18 atoms, 160 k-points, 1 k-point for the optics, 60 empty bands, spin-polarised): 36 s on 16 vCPUs (AMD EPYC).", "Together these used 37 vCPU-minutes."]}}